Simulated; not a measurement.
{"formula": "CsCu2IBrCl", "space_group": "P2_1/m", "property": "Bader charges", "method": {"name": "r²SCAN+rVV10, with Bader's analysis of the density", "program": "our DFT code", "known_error": "In our tests on over 100 crystals, our DFT code's and VASP's mean charges of an element differed by 0.01 e in the median, and by about 0.3 e at most, in perchlorates, where our DFT code's match a calculation with all the electrons."}, "notes": ["A Bader charge is not an oxidation state: in a salt it's usually smaller, and in an alloy it also counts how the atoms share the space.", "Our own script averages the atoms' charges, and gives any maximum of the density on a bond between two like atoms of a non-metal or metalloid to those atoms.", "The values leave out spin–orbit coupling.", "The remaining notes are on the crystal's structure and ground state.", "r²SCAN binds monovalent Cu in halides too weakly against divalent Cu and the metal, by 0.3 to 0.5 eV for each Cu atom in our tests against measurement. So it makes the real CuCl, CuBr and CuI unstable, and halides with less Cu too stable.", "r²SCAN+rVV10 puts Cu's and Ag's filled d levels too high, so such a compound's gap is typically 1 to 2 eV too narrow, and can close."], "values": {"mean_charges_e": {"Cs": 0.85, "Cu": 0.45, "I": -0.38, "Br": -0.67, "Cl": -0.7}, "mean_basin_volumes_Å3": {"Cs": 37.9, "Cu": 13.9, "I": 39.7, "Br": 36.4, "Cl": 30.5}}, "structure": {"cell": {"a": 7.779, "b": 5.833, "c": 8.09, "beta": 110.15}, "sites": [["Cs", "2e", 0.173, 0.25, 0.3435], ["Cu", "4f", 0.3831, 0.5255, 0.8466], ["I", "2e", 0.6668, 0.25, 0.8903], ["Br", "2e", 0.121, 0.25, 0.7688], ["Cl", "2e", 0.6457, 0.25, 0.3985]], "relaxed_in": "r²SCAN+rVV10", "starting_structure": "a calculated one from the Open Quantum Materials Database"}, "ground_state": {"method": "r²SCAN+rVV10", "program": "our DFT code", "energy_above_hull_meV_per_atom": 4, "magnetic_order": "none"}, "run_times": {"this_property": ["Our DFT code, r²SCAN+rVV10 single point with Bader charges (12 atoms, 120 k-points): 13 s on 16 vCPUs (Intel Xeon)."]}}